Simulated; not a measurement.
{"formula": "MnInO3", "space_group": "P6_3cm", "property": "phonon spectrum", "method": {"name": "harmonic phonons by finite displacements in r²SCAN+U", "program": "The DFT code for the forces and phonopy 4.13 for the interpolation, with our own scripts for the force constants and sums", "known_error": "In our tests of r²SCAN on magnetic insulators, mostly with a U, the highest optical frequency at Γ, without any longitudinal shift, was typically 1% from the measured one and at worst 35% (17 crystals), and the entropy, which lacks the spins' part, up to 22% too low (4)."}, "notes": ["The force constants are from frozen waves at 6 distinct wavevectors, on a superlattice that is at least 11 Å across.", "Its magnetic state has less symmetry than its space group, as has any distortion that comes with it, which can split modes, and where it makes two kinds of one named point, the softer is listed.", "The LO–TO splitting is from Born charges and ε∞ found by perturbation theory with PBEsol+U, on the crystal as relaxed in PBEsol+U, with a U of 3.9 eV on Mn, so the longitudinal modes and the highest frequency are less sure than the rest.", "The sums over the modes are given whether or not the crystal survives to each temperature, and leave out anharmonicity, thermal expansion and the spins' part.", "The forces are those of its calculated ferrimagnetic order at 0 K.", "An instability between the calculated wavevectors could be missed, as could a weak one to a uniform strain.", "The Debye temperature is that of a Debye spectrum with the same mean frequency, and can lie far from the usual one, which rests on the sound waves.", "The dispersion's lines are in the reciprocal axes of the conventional cell, and run from Γ up to the wave that doubles the primitive cell. A point with * is interpolated, which is least sure for the lowest branches, and can make a real mode imaginary. At ζ = 0 the longitudinal modes have their shift for that direction. The moments make some equivalent directions unlike. Each line is only one of those, and its indices don't say which.", "The remaining notes are on the crystal's structure and ground state.", "In our tests on oxides, the gap in r²SCAN with a U missed measured ones by 0.5 eV on average, and was about as often too wide as too narrow.", "r²SCAN+U can choose the wrong magnetic order, or give one to a crystal that really has none."], "values": {"has_imaginary_modes": false, "highest_frequency_cm-1": 732, "optical_frequencies_at_gamma_cm-1": [41, 84, 89, 89, 104, 115, 134, 135, 149, 149, 149, 151, 162, 162, 176, 178, 178, 184, 184, 189, 202, 205, 205, 210, 210, 219, 235, 242, 257, 268, 269, 279, 280, 285, 293, 293, 301, 319, 322, 329, 333, 356, 357, 368, 368, 384, 384, 385, 386, 397, 397, 403, 404, 406, 409, 409, 418, 418, 420, 435, 444, 449, 456, 464, 485, 497, 497, 505, 507, 508, 508, 514, 521, 522, 530, 547, 589, 590, 594, 595, 619, 622, 635, 638, 655, 669, 731], "frequencies_at_zone_boundary_cm-1": {"A": [56, 56, 56, 56, 67, 67, 99, 99, 114, 114, 142, 142, 143, 143, 153, 153, 153, 153, 183, 183, 183, 183, 205, 205, 205, 205, 222, 222, 229, 229, 248, 248, 278, 278, 280, 280, 290, 290, 299, 299, 323, 323, 327, 327, 361, 361, 362, 362, 386, 386, 386, 386, 400, 400, 401, 401, 413, 413, 413, 413, 413, 413, 439, 439, 454, 454, 496, 496, 504, 504, 507, 507, 508, 508, 511, 511, 519, 519, 593, 593, 594, 594, 620, 620, 636, 636, 661, 661, 726, 726], "M": [79, 84, 90, 91, 95, 103, 109, 113, 118, 120, 124, 127, 129, 134, 137, 140, 145, 170, 171, 176, 176, 178, 189, 191, 199, 210, 227, 229, 239, 242, 247, 248, 259, 261, 286, 288, 310, 312, 313, 314, 323, 327, 332, 354, 366, 367, 369, 373, 384, 385, 390, 391, 406, 410, 418, 423, 426, 426, 436, 443, 446, 447, 451, 456, 460, 460, 462, 466, 467, 475, 481, 484, 484, 493, 511, 535, 539, 553, 563, 567, 581, 618, 622, 629, 634, 638, 650, 653, 668, 668], "L": [88, 88, 89, 89, 101, 101, 103, 103, 112, 112, 114, 114, 141, 141, 156, 156, 157, 157, 165, 165, 169, 169, 205, 205, 217, 217, 220, 220, 229, 229, 243, 243, 262, 262, 285, 285, 316, 316, 319, 319, 321, 321, 344, 344, 367, 367, 370, 370, 383, 383, 389, 389, 415, 415, 420, 420, 423, 423, 441, 441, 447, 447, 447, 447, 463, 463, 465, 465, 472, 472, 480, 480, 496, 496, 507, 507, 527, 527, 599, 599, 612, 612, 619, 619, 636, 636, 655, 655, 656, 656]}, "dispersion_cm-1": {"(ζ, 0, 0)": {"ζ = 0": [0, 0, 0, 41, 84, 89, 89, 104, 115, 134, 135, 149, 149, 149, 151, 162, 164, 176, 178, 178, 184, 184, 189, 202, 205, 205, 210, 210, 219, 235, 242, 257, 268, 269, 279, 281, 285, 293, 293, 302, 320, 329, 333, 356, 357, 361, 368, 377, 384, 384, 385, 386, 397, 403, 404, 406, 409, 409, 418, 418, 420, 435, 444, 449, 456, 464, 485, 497, 497, 505, 507, 508, 509, 514, 521, 522, 530, 547, 558, 589, 590, 594, 596, 619, 621, 635, 638, 655, 669, 731], "ζ = 1/4*": [48, 59, 61, 87, 93, 99, 101, 104, 112, 126, 131, 132, 137, 140, 143, 154, 159, 164, 171, 182, 186, 187, 192, 194, 198, 207, 212, 221, 222, 230, 236, 250, 274, 279, 283, 284, 291, 301, 302, 314, 337, 341, 345, 347, 363, 365, 368, 373, 379, 382, 387, 392, 395, 397, 399, 408, 412, 425, 429, 432, 434, 437, 449, 455, 456, 466, 469, 475, 487, 491, 495, 497, 499, 505, 512, 533, 539, 553, 558, 574, 581, 611, 618, 623, 629, 636, 639, 646, 663, 710], "ζ = 1/2": [79, 84, 90, 91, 95, 103, 109, 113, 118, 120, 124, 127, 129, 134, 137, 140, 145, 170, 171, 176, 176, 178, 189, 191, 199, 210, 227, 229, 239, 242, 247, 248, 259, 261, 286, 288, 310, 312, 313, 314, 323, 327, 332, 354, 366, 367, 369, 373, 384, 385, 390, 391, 406, 410, 418, 423, 426, 426, 436, 443, 446, 447, 451, 456, 460, 460, 462, 466, 467, 475, 481, 484, 484, 493, 511, 535, 539, 553, 563, 567, 581, 618, 622, 629, 634, 638, 650, 653, 668, 668]}, "(ζ, ζ, 0)": {"ζ = 0": [0, 0, 0, 41, 84, 89, 89, 104, 115, 134, 135, 149, 149, 149, 151, 162, 165, 176, 178, 178, 184, 184, 189, 202, 205, 205, 210, 210, 219, 235, 242, 257, 268, 269, 279, 281, 285, 293, 293, 302, 319, 329, 333, 356, 357, 362, 368, 377, 384, 384, 385, 386, 397, 403, 404, 406, 409, 409, 418, 418, 420, 435, 444, 449, 456, 464, 485, 497, 497, 505, 507, 508, 509, 514, 521, 522, 530, 547, 559, 589, 590, 595, 596, 619, 621, 635, 638, 655, 669, 731], "ζ = 1/3*": [79, 83, 85, 90, 97, 98, 101, 115, 119, 123, 127, 127, 131, 136, 138, 139, 142, 152, 170, 172, 174, 195, 195, 199, 203, 203, 221, 238, 241, 241, 259, 259, 265, 267, 269, 281, 306, 309, 309, 324, 325, 331, 334, 335, 336, 358, 361, 367, 399, 405, 407, 411, 411, 412, 423, 424, 425, 426, 431, 439, 444, 449, 451, 453, 454, 462, 463, 465, 468, 469, 476, 477, 492, 494, 503, 541, 541, 551, 564, 565, 571, 622, 625, 633, 644, 644, 649, 655, 656, 657], "ζ = 1/2": [79, 84, 88, 91, 100, 100, 108, 113, 118, 120, 123, 126, 129, 134, 139, 140, 143, 171, 173, 175, 175, 178, 189, 191, 199, 210, 228, 229, 240, 242, 245, 246, 260, 262, 286, 289, 310, 312, 313, 314, 322, 328, 332, 354, 368, 370, 371, 373, 383, 386, 388, 390, 403, 412, 417, 425, 426, 426, 435, 445, 446, 446, 448, 456, 460, 461, 461, 466, 466, 476, 481, 484, 484, 494, 510, 536, 537, 556, 562, 564, 582, 619, 624, 624, 631, 642, 649, 654, 667, 669]}, "(0, 0, ζ)": {"ζ = 0": [0, 0, 0, 41, 84, 89, 89, 104, 119, 134, 135, 149, 149, 149, 151, 162, 162, 176, 178, 178, 184, 184, 189, 205, 205, 210, 210, 219, 224, 242, 242, 257, 268, 269, 279, 280, 285, 293, 298, 301, 319, 322, 329, 333, 356, 357, 368, 368, 384, 384, 385, 386, 397, 397, 403, 404, 406, 409, 409, 418, 418, 421, 435, 444, 449, 458, 485, 497, 497, 501, 505, 507, 508, 509, 514, 521, 522, 530, 589, 590, 594, 595, 619, 621, 635, 638, 655, 668, 693, 731], "ζ = 1/4*": [29, 29, 50, 53, 78, 79, 80, 106, 117, 140, 140, 145, 146, 146, 147, 149, 159, 159, 180, 180, 184, 184, 204, 205, 208, 208, 209, 221, 225, 237, 244, 254, 272, 274, 280, 281, 287, 292, 298, 301, 320, 323, 327, 331, 358, 358, 365, 366, 384, 384, 386, 386, 398, 399, 402, 403, 408, 410, 410, 416, 417, 418, 436, 443, 451, 457, 488, 498, 500, 502, 506, 506, 508, 510, 511, 518, 519, 526, 591, 592, 594, 595, 619, 621, 635, 637, 657, 664, 707, 732], "ζ = 1/2": [56, 56, 56, 56, 67, 67, 99, 99, 114, 114, 142, 142, 143, 143, 153, 153, 153, 153, 183, 183, 183, 183, 205, 205, 205, 205, 222, 222, 229, 229, 248, 248, 278, 278, 280, 280, 290, 290, 299, 299, 323, 323, 327, 327, 361, 361, 362, 362, 386, 386, 386, 386, 400, 400, 401, 401, 413, 413, 413, 413, 413, 413, 439, 439, 454, 454, 496, 496, 504, 504, 507, 507, 508, 508, 511, 511, 519, 519, 593, 593, 594, 594, 620, 620, 636, 636, 661, 661, 726, 726]}}, "density_of_states": {"bin_width_cm-1": 40, "percent_of_modes": [0, 2, 9, 8, 8, 7, 5, 6, 6, 7, 10, 10, 7, 3, 3, 6, 4, 1, 0]}, "mean_frequency_cm-1": 347, "mean_frequency_by_element_cm-1": {"Mn": 264, "In": 165, "O": 435}, "debye_temperature_of_the_mean_frequency_K": 666, "widest_gap_cm-1": 0, "zero_point_energy_meV_per_atom": 64.6, "vibrational_free_energy_meV_per_atom": {"50 K": 64, "100 K": 63, "200 K": 54, "298 K": 38, "600 K": -48, "1000 K": -217}, "vibrational_entropy_J_per_K_mol_atoms": {"50 K": 1.1, "100 K": 4.5, "200 K": 12.3, "298 K": 19.2, "600 K": 34.3, "1000 K": 46.5}, "isochoric_heat_capacity_J_per_K_mol_atoms": {"50 K": 2.7, "100 K": 7.5, "200 K": 15.3, "298 K": 19.4, "600 K": 23.3, "1000 K": 24.3}, "isochoric_specific_heat_at_298_K_J_per_g_K": 0.445, "mean_on_site_force_constant_N_per_m": {"Mn": 287, "In": 233, "O": 197}, "rms_displacement_along_one_axis_at_298_K_Å": {"Mn": 0.069, "In": 0.068, "O": 0.077}, "rms_displacement_along_one_axis_at_0_K_Å": {"Mn": 0.039, "In": 0.033, "O": 0.054}, "rms_displacement_by_axis_at_298_K_Å": {"Mn": {"c": 0.056, "perpendicular to c": 0.074}, "In": {"c": 0.081, "perpendicular to c": 0.061}, "O": {"c": 0.076, "perpendicular to c": 0.078}}}, "measured": ["The measured highest Raman-active phonon that isn't an LO mode is 680 cm⁻¹, at 10 K, by Raman spectroscopy, on a single crystal (Meier et al., arXiv:1912.04942, 2019).", "A measured frequency includes anharmonicity, which a harmonic one leaves out, and a mode that the measurement doesn't see can lie higher.", "Measured: highest zone-centre phonon 680 cm⁻¹ (hexagonal ferroelectric P6_3cm, 10 K, polarised Raman spectroscopy)."], "structure": {"cell": {"a": 5.912, "c": 11.477}, "sites": [["Mn", "6c", 0.3347, 0, 0], ["In", "2a", 0, 0, 0.228], ["In", "4b", "1/3", "2/3", 0.2634], ["O", "2a", 0, 0, 0.026], ["O", "4b", "1/3", "2/3", 0.4831], ["O", "6c", 0.3097, 0, 0.8348], ["O", "6c", 0.3591, 0, 0.1646]], "relaxed_in": "r²SCAN+U (U = 1.7 eV on Mn)", "starting_structure": "a calculated one from the Materials Project"}, "ground_state": {"method": "r²SCAN+U", "program": "dft", "energy_above_hull_meV_per_atom": 0, "magnetic_order": "ferrimagnetic"}, "notes_on_the_results": {"notes": ["The optical frequencies at Γ are without the shift of the longitudinal modes, which takes none above the highest.", "The zone's boundary is listed only where a wave doubles the cell. The softest mode there has 60% of its kinetic energy on In, 20% on Mn and 20% on O, and moves the atoms mostly perpendicular to c.", "The spectrum has no gap wider than 6 cm⁻¹.", "The remaining notes are on the crystal's structure and ground state.", "The crystal's relaxation began in space group P-3c1 with 30 atoms in the primitive cell, and didn't keep that symmetry."]}, "run_times": {"this_property": ["r²SCAN+U single point, 406 runs (spin-polarised): from 40 s (30 atoms, 64 k-points) to 2.8 min (60 atoms, 32 k-points) on 16 vCPUs, summing to 10 h.", "PBEsol+U single point, 2 runs (30 atoms, 32 k-points, spin-polarised): 35 to 48 s each on 4 vCPUs (AMD EPYC).", "PBEsol+U single point (30 atoms, 120 k-points, spin-polarised): 34 s on 16 vCPUs (AMD EPYC).", "PBEsol+U search for the lowest filling of the orbitals (30 atoms, 9 k-points, spin-polarised, light settings): 21 s on 4 vCPUs (AMD EPYC).", "PBEsol+U relaxation (30 atoms, 32 k-points, spin-polarised, 7 steps): 34 s on 16 vCPUs (AMD EPYC).", "PBEsol+U single point with band energies, 2 runs (30 atoms, 120 k-points, spin-polarised): 49 s (bands at 51 k-points) and 55 s (bands at 15 k-points) on 16 vCPUs.", "PBEsol+U DFPT permittivity and Born charges with their ground state (30 atoms, 81 k-points, 640-point k-mesh for the field's response in a reduced basis, spin-polarised): 11 min on 32 vCPUs (AMD EPYC).", "phonopy, phonon spectrum and thermal properties from given force constants (30 atoms): 31 s on 4 vCPUs (Intel Xeon).", "phonopy, phonon density of states from given force constants (30 atoms): 10 s on 4 vCPUs (Intel Xeon).", "phonopy, phonon dispersion from given force constants (30 atoms): 3 s on 4 vCPUs (Intel Xeon).", "Together these used 173 vCPU-hours."]}}